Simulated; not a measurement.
{"film": "amorphous InGaZnO₄ of low density (5.24 g/cm³)", "defect": "one added O", "series": "Added O atoms in amorphous InGaZnO₄ of low density (5.24 g/cm³), from site to site", "method": "Plane-wave PAW DFT in our DFT code, at the one k-point (¼, ¼, ¼) and at the film's own fixed lattice. r²SCAN found the structures, with the middle of a smooth cutoff at 330 eV in the searches and then at 540 eV. HSE06, DD-PBE0 and HISS are single points at those structures, at 510 eV. DD-PBE0 has 1/ε∞ = 0.307 of exact exchange, by the film's calculated ε∞, and HISS is a double range-separated hybrid. An even number of electrons was relaxed without spin, and then tested for a lower magnetic state in r²SCAN, but in the hybrids only at a peroxide's saddles with a narrow gap. \"HSE06, relaxed\" is no single point, but has each structure converged again in HSE06. At each charge DFT relaxed starting structures about the site. Where a first round of those gave a form of the wanted sort, with an even number of electrons, a learned potential proposed more. The lowest form of that sort was taken, which needn't be the lowest in the cell. Where hops were searched, it then settled, step by step, into any lower minimum that it reaches with its charge kept, either over less than 0.2 eV or, if that minimum is no hop away, by a way no higher than its lowest hop. The film wasn't annealed about it. At −2 the added O is an oxide ion like the rest, and is taken to be the one that is left over when all O are matched to the perfect film's sites by the least movement. At 0 two O are bonded, as a peroxide. The first starts lay within about 3.5 Å of the chosen O, and were followed wherever they relaxed to. The charge −1, which has one hole within 4.2 Å of the added O, was searched from their forms. A single hole counts as trapped if two atoms have at least 0.45 of its spin in r²SCAN, by Hirshfeld's moments. r²SCAN tends to spread a hole, and to distort the film too little about it. It may find none where a hybrid would, and the hybrids' single points may bind one too weakly. That, or a missed form, would make the correlation energy U too low. So a hole was also relaxed in HSE06 directly, with the metals pushed back from one O near the defect, and the spin set there. It began from r²SCAN's lowest minimum, or from the form with no hole, and r²SCAN's starts may include its result. In \"HSE06, relaxed\", levels and comparisons between sites take the lower of the two forms, unless that hole went over 4.2 Å away. Where it's over 0.1 eV the lower, those comparisons leave out the other methods' values that involve this charge, as a film's means always do. They leave out those values in every method where HSE06's hole didn't stay at the defect, and r²SCAN's lies over 0.2 eV above one that spread or went elsewhere. A formation energy has the Fermi level at the same method's conduction edge, counts O from ½O₂ at rest, and has Kumagai and Oba's correction for a charge's images. A level (q/q′) is the Fermi level at which those charges' lowest forms tie. Unless they say otherwise, levels are counted from the same method's conduction edge in the perfect cell, with its atoms at rest, so a positive one is in the band. The valence edge is that cell's highest filled level, and a level under it means that the holes would rather be in the band. Two charges' forms may lie at different places, and what is calculated from both then includes the energy of that move. The edges are from a 2×2×2 mesh through Γ. Electrons that spread over more than a quarter of the atoms are the band's, and give no value. Atoms' charges and spins, lengths and harmonic wavenumbers are r²SCAN's, the last with all but the defect's own atoms held. A free energy adds the ideal gases, those atoms' modes and an O₂'s spin states, less the chosen O's three modes for each O of the film that those atoms include or replace, and no other change in the film's vibrations or edges. To see whether the glass itself had relaxed, each of r²SCAN's forms was undone and relaxed, which can miss a gain. A form one hop away wasn't, and may include one. It's the end of a hop that was recorded, and others may end lower. In, Ga and Zn count as bonded to O, F or N within 2.65, 2.35 and 2.5 Å, and to Cl within 0.35 more. Two anions are bonded within 2.1 Å, or 2.3 with Cl. A metal's count of O leaves out an added O₂. Its bond to O is broken or made if it passes that length by 0.15 Å on both sides. Coordinates are in Å from the middle of the defect's anions, or from the O that has most of a lone hole, as are a form's distances to the chosen site and to other forms. The film's change leaves out any atom that is added or taken out, with its bonds.", "film's_making": "The film is modelled by 8 cubic, periodic and stoichiometric cells of 168 atoms, with no surface and no hydrogen of their own. A learned potential cooled each from a melt, at 10 K/ps from 1,900 to 700 K, in a swollen box that it then released, which left it less dense, with wider voids. r²SCAN relaxed the cells to zero pressure, though a cube keeps a shear stress of about 1 GPa, and aged them: it put a vacancy (neutral, and +2) or a proton at each O, or a hydride beside each metal atom, relaxed, undid that and relaxed again, and kept any form that was over 0.04 eV lower with no O–O or metal–metal bond. A wider search can still find lower ones. A sputtered or ALD film isn't made so, and its structure may differ.", "known_errors": "At 30 sites of ten such defects in three compositions, r²SCAN's search was repeated with up to twice the starts and other random shakes. Of their 55 forms, 51 kept their energy within 0.05 eV. The other four differed by 0.3 to 0.5 eV (20 to 35% of r²SCAN's mean gap), two each way, so a search can miss a lower form. In cells four times as large, relaxed again in r²SCAN at the lower cutoff and with no new search, 55 formation energies moved by 0.13 eV, and 39 levels by 0.12 (root mean squares; both about 9% of that gap). Those of charged added O, of two holes and of two trapped electrons moved by up to 0.5. At the same structures, 16 r²SCAN levels differed in VASP by 0.04 eV, and 47 formation energies by 0.08 (root mean squares; 3 and 6% of that gap). From each method's conduction edge, 27 two-electron levels of added O, and of N, F or Cl in an O's place, lay on average 0.60 eV higher in r²SCAN than in the RPA with G₀W₀'s edge, and 0.42 higher in HSE06 (20 and 14% of G₀W₀'s gap). DD-PBE0's and HISS's differed from the RPA's by 2 and 4% of it (root mean squares).", "lab_check": "No energy or level of this defect in an amorphous film was compared with a measurement, so those and their trends with composition are unchecked. We found no sound measured energy of a peroxide of In, Ga or Zn. In crystals, the enthalpies of making Li₂O₂, SrO₂ and BaO₂ from their metals' oxides and O₂ were compared with measured ones, at 298 K and with r²SCAN's harmonic modes. HSE06's were too high by 0.29 eV for each added O (a root mean square; 49% of their size), which misses our bar of 0.2 eV, DD-PBE0's by 49%, HISS's by 41% and r²SCAN's by 27%. HSE06's changes between metals were off by 17% of the measured changes, within our bar of 50%. HSE06's gap of amorphous InGaZnO₄ is 21% under measured ones, and DD-PBE0's and HISS's are 8 to 9% over.", "cell": {"atoms": "In24 Ga24 Zn24 O96", "side_Å": 13.47, "film's_density_g/cm³": 5.24}, "site": "cell 3, site 156, an O that was chosen at random, apart from its cell's others", "cell's_gap_eV": {"r²SCAN": 1.25, "HSE06": 2.36, "DD-PBE0": 3.6, "HISS": 3.22, "HSE06, relaxed": 2.39}, "calculated_static_permittivity_in_the_correction": 10.0, "charges": [{"charge": "0", "starting_structures": "39", "it_is": "a peroxide ion", "bonds": ["O–O at 1.498 Å"], "its_anions": [{"atom": "O", "its_metals_(and_how_many_O_each_has)": "Zn at 2.11 Å (4 O), In at 2.21 Å (6 O)", "Bader_charge_e": -0.69}, {"atom": "O", "its_metals_(and_how_many_O_each_has)": "Ga at 1.90 Å (4 O), In at 2.25 Å (5 O)", "Bader_charge_e": -0.73}], "from_the_chosen_site_Å": 2.75, "film's_change": {"furthest_move": "O by 1.05 Å", "move_over_0.5_Å": "5 O, 2 In and 1 Zn", "bonds_broken": "3 In–O", "bonds_made": "1 Zn–O"}, "atoms_within_3.5_Å_xyz": "O 0.02 -0.46 -0.59; O -0.02 0.46 0.59; Ga 0.35 -0.94 1.83; Zn 0.03 0.65 -2.39; In -1.71 -1.83 -0.51; In 1.16 2.37 0.46; O -2.74 -0.07 0.22; O 1.19 1.94 -1.58; O -0.87 -2.23 1.53; O 2.11 -1.34 1.56; In -2.36 1.66 -0.81; O -1.87 0.87 -2.61", "its_own_atoms'_wavenumbers_cm⁻¹": [841, 538, 430, 312, 279, 198], "formation_energy_eV": {"r²SCAN": 0.74, "HSE06": 0.87, "DD-PBE0": 0.88, "HISS": 0.89, "HSE06, relaxed": 0.89}, "to_add_for_a_free_energy_eV": {"against": "0.2 bar of O₂", "100 °C": 0.37}}, {"charge": "−1", "starting_structures": "9, of which 8 trapped their charge on other atoms", "its_anions": [{"atom": "O", "its_metals_(and_how_many_O_each_has)": "Zn at 2.03 Å (4 O), Ga at 2.08 Å (5 O), In at 2.15 Å (6 O)", "Bader_charge_e": -0.97, "spin": 0.56}], "atoms_with_at_least_0.1_of_the_hole's_spin": [{"atom": "O", "its_metals_(and_how_many_O_each_has)": "Zn at 2.03 Å (4 O), Ga at 2.08 Å (5 O), In at 2.15 Å (6 O)", "Bader_charge_e": -0.97, "spin": 0.56, "is_the_defect's_own_atom": true}, {"atom": "O", "its_metals_(and_how_many_O_each_has)": "Ga at 1.90 Å (5 O), In at 2.14 Å (5 O), In at 2.31 Å (5 O)", "Bader_charge_e": -1.1, "spin": 0.36, "from_the_first_Å": 2.28, "is_the_defect's_own_atom": false}], "from_the_chosen_site_Å": 2.86, "film's_change": {"furthest_move": "O by 0.91 Å", "move_over_0.5_Å": "5 O, 1 In and 1 Zn", "bonds_broken": "2 In–O and 1 Zn–O", "bonds_made": "1 In–O and 1 Zn–O"}, "atoms_within_3.5_Å_xyz": "O 0.00 0.00 0.00; Zn 0.09 1.27 -1.59; Ga 0.18 0.03 2.07; In -1.80 -1.17 0.06; O -0.43 1.72 1.44; O -0.97 -1.41 2.11; O -0.50 -2.50 -1.14; O 1.98 -0.45 2.02; O -1.80 1.60 -1.84; In 1.15 -1.73 -2.23; O 0.98 0.20 -2.88; O 1.19 2.68 -0.89; O -2.94 0.54 0.72; In -2.17 2.31 0.06; O 2.69 -1.88 -0.83; Ga 2.91 -1.57 0.96", "formation_energy_eV": {"r²SCAN": -0.04, "HSE06": 0.1, "DD-PBE0": -0.39, "HISS": -0.18, "HSE06, relaxed": 0.07}, "of_which_the_images'_correction_in_r²SCAN_eV": 0.1, "the_hole_as_it_relaxed_in_HSE06_directly,_with_that_method's_lengths_and_spins": {"its_anions": [{"atom": "O", "its_metals_(and_how_many_O_each_has)": "Ga at 1.99 Å (4 O), Ga at 2.05 Å (5 O), In at 2.17 Å (5 O)", "spin": 0.41}], "atoms_with_at_least_0.1_of_the_hole's_spin": [{"atom": "O", "its_metals_(and_how_many_O_each_has)": "Zn at 2.02 Å (4 O), Ga at 2.06 Å (5 O), In at 2.11 Å (5 O), In at 2.64 Å (5 O)", "spin": 0.51, "is_the_defect's_own_atom": false}, {"atom": "O", "its_metals_(and_how_many_O_each_has)": "Ga at 1.99 Å (4 O), Ga at 2.05 Å (5 O), In at 2.17 Å (5 O)", "spin": 0.41, "from_the_first_Å": 2.23, "is_the_defect's_own_atom": true}], "from_the_chosen_site_Å": 3.12, "from_the_other_charges'_forms_Å": {"0": 4.0, "−2": 0.1}, "film's_change": {"furthest_move": "Ga by 1.27 Å", "move_over_0.5_Å": "1 Ga, 3 Zn and 8 O", "bonds_broken": "2 In–O, 1 Ga–O and 2 Zn–O", "bonds_made": "4 Zn–O"}, "formation_energy_eV": {"HSE06, relaxed": 0.94}}}, {"charge": "−2", "starting_structures": "39", "it_is": "an oxide ion", "its_anions": [{"atom": "O", "its_metals_(and_how_many_O_each_has)": "Ga at 1.88 Å (4 O), Ga at 1.99 Å (5 O), In at 2.14 Å (5 O)", "Bader_charge_e": -1.3}], "from_the_chosen_site_Å": 3.16, "film's_change": {"furthest_move": "Ga by 1.32 Å", "move_over_0.5_Å": "1 Ga, 1 Zn and 6 O", "bonds_broken": "2 In–O, 1 Ga–O and 1 Zn–O", "bonds_made": "1 In–O and 3 Zn–O"}, "atoms_within_3.5_Å_xyz": "O 0.00 0.00 0.00; Ga 0.54 -1.74 0.47; Ga 0.40 0.76 -1.79; In 0.03 1.74 1.24; O 1.22 2.19 -0.44; O -0.52 -0.71 -2.57; O 0.12 -2.00 2.19; O 2.17 0.25 -2.13; O -0.25 -3.02 -0.54; Zn 2.85 1.05 -0.47; O 2.31 -2.18 -0.02; Ga -1.13 -2.34 -1.96; O -0.18 0.90 3.26", "its_own_atoms'_wavenumbers_cm⁻¹": [604, 454, 274], "formation_energy_eV": {"r²SCAN": -0.95, "HSE06": -1.07, "DD-PBE0": -2.06, "HISS": -1.76}, "of_which_the_images'_correction_in_r²SCAN_eV": 0.52, "to_add_for_a_free_energy_eV": {"against": "0.2 bar of O₂"}}], "between_the_charges'_forms_in_r²SCAN_Å": {"0 and −1": 1.0, "0 and −2": 4.0, "−1 and −2": 4.4}, "levels_from_the_conduction_edge_eV": {"(0/−2)": {"r²SCAN": -0.85, "HSE06": -0.97, "DD-PBE0": -1.47, "HISS": -1.33}, "(0/−1)": {"r²SCAN": -0.78, "HSE06": -0.77, "DD-PBE0": -1.28, "HISS": -1.07, "HSE06, relaxed": -0.82}, "(−1/−2)": {"r²SCAN": -0.92, "HSE06": -1.17, "DD-PBE0": -1.67, "HISS": -1.58}}, "those_levels_over_the_valence_edge_eV": {"(0/−2)": {"r²SCAN": 0.4, "HSE06": 1.39, "DD-PBE0": 2.13, "HISS": 1.89}, "(0/−1)": {"r²SCAN": 0.46, "HSE06": 1.59, "DD-PBE0": 2.32, "HISS": 2.15, "HSE06, relaxed": 1.57}, "(−1/−2)": {"r²SCAN": 0.33, "HSE06": 1.19, "DD-PBE0": 1.94, "HISS": 1.64}}, "correlation_energy_U,_the_second_electron's_level_less_the_first's_eV": {"r²SCAN": -0.13, "HSE06": -0.4, "DD-PBE0": -0.39, "HISS": -0.51}, "stablest_of_these_charges_at_the_conduction_edge,_before_any_hop": {"r²SCAN": "−2", "HSE06": "−2", "DD-PBE0": "−2", "HISS": "−2"}, "those_methods_agree_on_it": true, "notes": ["At charge −2, relaxing in HSE06 led to another structure, with a move of 0.7 Å, so that has no value."], "note_on_the_runs": "A run of rough relaxations has up to four, with the time of all and the steps of the longest.", "run_times": ["rough r²SCAN relaxations of a search, in our DFT code, 36 runs (168 to 169 atoms): 157 to 2,827 s each on 4 vCPUs (AMD EPYC, Intel Xeon).", "relaxations with a learned potential, and not DFT, 2 runs (169 atoms): 7 to 9 s each on one shared H100.", "r²SCAN relaxation and single point, in our DFT code, 7 runs (168 to 169 atoms): 188 to 1,721 s each on 8 vCPUs (AMD EPYC, Intel Xeon).", "single points in HSE06, DD-PBE0, HISS, with the search for lower states, in our DFT code, 3 runs (169 atoms): 41 to 136 s each on one H100.", "HSE06 relaxation and single point, in our DFT code, 4 runs (169 atoms): 32 to 96 s each on one H100.", "r²SCAN force constants by finite differences, in our DFT code, 3 runs (168 to 169 atoms): 314 to 665 s each on 8 vCPUs (Intel Xeon).", "the molecule O₂ in each method, in our DFT code (2 atoms): 46 s on one H200.", "rough r²SCAN relaxations of a search, in our DFT code (168 atoms): 80 s on 8 vCPUs (AMD EPYC).", "single points in HSE06, DD-PBE0, HISS, with the search for lower states, in our DFT code (168 atoms): 42 s on one H200.", "HSE06 relaxation and single point, in our DFT code (168 atoms): 24 s on one H200.", "single points in r²SCAN, HSE06, DD-PBE0, HISS, with the search for lower states, in our DFT code (168 atoms): 137 s on one H200.", "single points in HSE06, with the search for lower states, in our DFT code (168 atoms): 43 s on one H200."]}